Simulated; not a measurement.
{"material": "amorphous SiO₂/largely crystalline HfO₂ with an oxide layer of Pm, at 3.6×10¹⁴ cations/cm²", "family": "thinner and thicker dipole layers between amorphous silica and largely crystalline hafnia", "design": {"dopant": "Pm", "codopant": null, "share": 50, "cations": 4}, "added_cations_1e14_per_cm2": {"Pm": 3.63}, "method": "Learned potentials made this structure. NEP89 quenched the two films, and PET-MAD relaxed them, and then, with every mass set to 25 u, melted the middle of the stack at 5000 K, held it at 3200 K for 4.5 ps, cooled it to 1400 K in 9 ps and then to 100 K, and relaxed it. r²SCAN in our DFT code at 500 eV (PAW, Γ point, dipole correction) then relaxed it for up to 12 steps, towards 0.12 eV/Å. Atoms tagged 0 stayed where the potentials put them, and those tagged 2 moved as one body. The undoped stacks' and crystalline oxides' values were calculated beforehand in our DFT code, with the same PAW files. A threshold shift is the vacuum step of a blank, which is the same stack with a layer of HfO₂, less this stack's. The learned potential is poor for open 4f shells, so it melted La in place of Pm, and only the DFT relaxation tells the two apart. There Pm is trivalent, with its 4f electrons held in the core, so their levels are left out of the gap. The blank's layer has as many cations as this one. What HSE06 adds to the blank is taken from a blank with eight. No cell was tested for whether bonds still join the silica to the hafnia.", "check_against_measurements": "At this dose the method failed its check. With La, Al and Y, mean shifts from the blank were 0.165 V off, where predicting no shift gives 0.166, though the three came out in the measured order. From the stack with no layer, which wasn't the check's zero, they were 0.05 V off. The measured values were interpolated or scaled from other doses, and the other elements and quantities are unchecked at this one. No measured shift was compared for Pm.", "limits": "There is no silicon channel, gate metal or fixed charge, and the layer was put at the interface by hand. The potentials have no explicit long-range electrostatics. PET-MAD's energies favour large dipoles more than r²SCAN's do, so it probably exaggerates differences between layers. The slab's free faces can set its gap. The melt's height is fixed by an assumed volume for each oxide, which the added thickness mostly repeats.", "note": "This is one small glass. Its step scatters from glass to glass by 0.6 to 1.2 V, depending on the layer, so only the mean of many is a prediction. A state's shares are as our DFT code divides it among the atoms, and another division would give other shares.", "caution": "Some of these results are doubtful; see the notes after them.", "zero_of_the_shifts": "The blank only adds HfO₂ to HfO₂, which should shift nothing, yet its vacuum step lies 0.21 ± 0.05 V from that of the stack with no layer, for an unknown cause. So the zero of these shifts is unsure by about that much, and those from the blank were mostly more negative than the measured ones.", "threshold_shift_of_all_cells_V": {"mean": -0.421, "standard_error": 0.082, "cells": 128, "mean_from_the_stack_with_no_layer": -0.207}, "r2SCAN": {"vacuum_step_hafnia_less_silica_eV": -1.458, "slab_gap_eV": 4.358, "highest_filled_state_shares": {"O": 0.95, "Si": 0.01, "Hf": 0.03, "Pm": 0.0}, "lowest_empty_state_shares": {"O": 0.4, "Si": 0.0, "Hf": 0.58, "Pm": 0.01}, "threshold_shift_V": -0.622, "largest_force_left_eV_per_angstrom": 0.068, "dopants": {"Pm": {"effective_coordination_number": 5.25, "oxygen_bond_angstrom": 2.387, "share_of_its_oxygens_on_Si": 0.37, "share_of_its_oxygens_on_Hf": 0.68}}, "Si_O_Si_bridges": 43, "oxygens_on_one_Si": 10, "O_O_bonds": 0}, "structure_from_the_learned_potentials": {"cell_angstrom": [10.5, 10.5, 28.0], "elements": "O O O O O Si O Si O O O O Si O Si O Si O Si O O O O Si O Si Si Si O Si O O O Si O Si Si O Si Si O O Si O O Si O Si O O O O O O O Si Si O O O O Si O O O O O O Si O O Si O Hf O O O O Hf Hf O O Hf O O Hf O O Hf O Hf O O O O O Hf O Hf O O O O O O O Hf O O O Hf Hf Hf O O Hf O Hf Hf O O O Hf Hf Hf O O O O O O Hf Hf Hf O O Hf O O O O O O Hf O Pm O O O O Pm O Pm Pm", "tags": "0001011101010110011000000001011011100000001011011100110001011111101111011222212112112211212122221211222212212112211212122211112221121112111112121111111111", "positions_angstrom": [[1.98, 3.914, 8.006], [7.871, 2.614, 8.124], [5.545, 5.747, 6.628], [4.836, 7.822, 10.261], [4.013, 0.08, 6.048], [1.971, 1.509, 12.161], [3.172, 4.638, 10.596], [1.789, 4.556, 11.429], [9.98, 6.447, 5.246], [9.462, 10.067, 14.908], [4.756, 4.007, 8.395], [6.205, 1.055, 11.734], [0.583, 4.335, 8.735], [6.895, 9.505, 10.177], [3.812, 8.531, 11.337], [0.914, 9.46, 8.985], [7.845, 2.907, 6.509], [1.609, 3.104, 12.127], [2.099, 10.458, 9.589], [8.814, 4.104, 5.988], [8.344, 1.584, 5.673], [6.611, 7.559, 8.305], [1.002, 4.284, 5.592], [5.262, 9.753, 6.664], [1.362, 9.98, 6.472], [8.335, 0.04, 6.196], [10.143, 5.045, 6.086], [8.106, 9.64, 14.064], [5.351, 8.254, 6.04], [5.739, 5.018, 12.194], [8.148, 10.139, 12.511], [2.798, 0.661, 8.299], [7.945, 5.103, 15.322], [7.45, 0.193, 11.143], [3.612, 1.487, 12.518], [9.176, 7.733, 5.884], [5.084, 4.227, 6.826], [10.095, 8.07, 7.181], [2.203, 3.553, 6.418], [0.196, 9.522, 7.537], [6.27, 3.27, 6.258], [4.989, 9.603, 8.251], [4.955, 2.03, 11.801], [9.394, 0.018, 7.451], [9.338, 2.553, 16.166], [4.506, 4.048, 9.934], [2.123, 1.965, 6.113], [1.779, 7.082, 13.055], [6.882, 7.355, 16.99], [5.678, 4.961, 10.581], [6.756, 10.362, 6.535], [8.835, 9.25, 5.267], [2.446, 7.721, 11.72], [4.607, 8.918, 12.659], [10.26, 2.956, 8.908], [2.582, 0.539, 6.7], [6.294, 7.138, 6.757], [3.253, 9.763, 10.448], [7.734, 7.048, 6.077], [4.824, 5.924, 13.095], [8.472, 1.114, 10.245], [8.516, 4.083, 12.251], [8.486, 3.625, 10.695], [1.886, 5.475, 12.768], [1.515, 1.021, 10.671], [10.331, 5.324, 7.689], [4.59, 2.473, 10.306], [0.739, 4.942, 10.241], [8.777, 2.54, 9.49], [5.276, 3.447, 12.611], [3.7, 4.014, 6.01], [5.84, 8.633, 9.276], [2.359, 10.214, 18.552], [1.843, 7.277, 21.226], [5.341, 0.594, 22.754], [0.093, 0.908, 20.928], [5.34, 3.401, 22.692], [1.873, 7.66, 19.095], [8.844, 2.027, 21.221], [5.304, 0.745, 16.225], [3.941, 2.145, 16.728], [1.841, 0.594, 22.749], [3.39, 3.073, 18.432], [7.85, 8.023, 14.028], [5.345, 8.654, 22.7], [5.344, 7.278, 21.231], [9.942, 6.53, 15.894], [7.018, 10.327, 15.123], [3.594, 9.943, 22.326], [5.485, 9.884, 17.936], [0.095, 9.945, 22.324], [0.728, 8.56, 16.932], [3.593, 0.909, 20.934], [8.844, 5.842, 22.751], [5.338, 5.841, 22.754], [7.097, 8.686, 20.749], [0.173, 2.887, 17.931], [0.093, 6.161, 20.932], [8.872, 0.562, 16.591], [8.694, 9.81, 18.153], [1.842, 5.841, 22.747], [3.593, 6.161, 20.931], [1.839, 3.401, 22.687], [7.092, 6.162, 20.939], [5.779, 2.468, 14.992], [3.586, 3.431, 20.737], [0.09, 4.69, 22.316], [0.222, 0.752, 17.362], [0.093, 8.681, 20.746], [9.926, 4.771, 18.015], [8.558, 5.993, 17.277], [3.589, 4.691, 22.318], [5.342, 2.027, 21.225], [8.903, 2.225, 19.047], [5.382, 7.474, 19.157], [7.094, 9.944, 22.33], [5.273, 2.295, 19.1], [1.842, 2.026, 21.218], [7.118, 8.625, 18.582], [1.846, 8.652, 22.695], [8.842, 3.403, 22.69], [0.088, 3.432, 20.733], [9.168, 6.467, 14.058], [5.2, 6.07, 17.531], [0.543, 9.472, 18.605], [6.903, 4.734, 17.833], [7.091, 3.435, 20.739], [7.093, 0.912, 20.94], [8.845, 8.653, 22.703], [0.236, 7.52, 13.33], [7.124, 1.704, 17.027], [7.091, 4.692, 22.323], [7.092, 2.95, 18.665], [3.73, 8.835, 18.627], [8.64, 7.233, 18.954], [8.848, 0.595, 22.751], [7.671, 3.169, 15.145], [1.72, 2.278, 19.134], [3.77, 7.538, 17.083], [2.544, 7.517, 14.428], [7.32, 5.216, 12.524], [3.602, 8.685, 20.744], [4.005, 10.016, 15.424], [8.844, 7.28, 21.231], [9.732, 4.961, 12.82], [3.878, 3.726, 14.708], [4.796, 5.432, 15.722], [1.796, 3.8, 17.043], [1.333, 0.742, 13.393], [8.218, 2.86, 13.287], [1.622, 9.782, 15.092], [3.794, 4.998, 18.377], [1.58, 6.283, 17.203], [4.988, 7.834, 14.557]]}, "structure_after_r2SCAN": {"cell_angstrom": [10.5, 10.5, 28.0], "elements": "O O O O O Si O Si O O O O Si O Si O Si O Si O O O O Si O Si Si Si O Si O O O Si O Si Si O Si Si O O Si O O Si O Si O O O O O O O Si Si O O O O Si O O O O O O Si O O Si O Hf O O O O Hf Hf O O Hf O O Hf O O Hf O Hf O O O O O Hf O Hf O O O O O O O Hf O O O Hf Hf Hf O O Hf O Hf Hf O O O Hf Hf Hf O O O O O O Hf Hf Hf O O Hf O O O O O O Hf O Pm O O O O Pm O Pm Pm", "tags": "0001011101010110011000000001011011100000001011011100110001011111101111011222212112112211212122221211222212212112211212122211112221121112111112121111111111", "positions_angstrom": [[1.98, 3.914, 8.006], [7.871, 2.614, 8.124], [5.545, 5.747, 6.628], [4.919, 7.826, 10.285], [4.013, 0.08, 6.048], [2.051, 1.471, 12.152], [3.24, 4.376, 10.636], [1.833, 4.43, 11.422], [9.98, 6.447, 5.246], [9.575, 9.776, 14.699], [4.756, 4.007, 8.395], [6.315, 1.003, 11.862], [0.583, 4.335, 8.735], [6.914, 9.557, 10.108], [3.862, 8.504, 11.331], [0.914, 9.46, 8.985], [7.845, 2.907, 6.509], [1.55, 3.016, 12.159], [2.122, 10.424, 9.577], [8.814, 4.104, 5.988], [8.344, 1.584, 5.673], [6.611, 7.559, 8.305], [1.002, 4.284, 5.592], [5.262, 9.753, 6.664], [1.362, 9.98, 6.472], [8.335, 0.04, 6.196], [10.143, 5.045, 6.086], [8.208, 9.382, 13.869], [5.351, 8.254, 6.04], [5.868, 5.083, 12.129], [8.278, 9.99, 12.37], [2.798, 0.661, 8.299], [8.106, 4.842, 15.086], [7.509, 0.175, 11.116], [3.705, 1.625, 12.501], [9.176, 7.733, 5.884], [5.084, 4.227, 6.826], [10.095, 8.07, 7.181], [2.203, 3.553, 6.418], [0.196, 9.522, 7.537], [6.27, 3.27, 6.258], [4.989, 9.603, 8.251], [5.131, 2.068, 11.841], [9.394, 0.018, 7.451], [9.496, 2.311, 15.842], [4.625, 3.981, 9.941], [2.123, 1.965, 6.113], [1.86, 6.95, 12.964], [7.079, 7.061, 16.641], [5.757, 4.973, 10.525], [6.756, 10.362, 6.535], [8.835, 9.25, 5.267], [2.544, 7.604, 11.66], [4.543, 9.011, 12.671], [10.26, 2.956, 8.908], [2.582, 0.539, 6.7], [6.294, 7.138, 6.757], [3.26, 9.694, 10.412], [7.734, 7.048, 6.077], [5.03, 6.19, 12.829], [8.521, 1.116, 10.235], [8.592, 3.983, 12.111], [8.423, 3.654, 10.554], [2.03, 5.347, 12.75], [1.59, 0.998, 10.669], [10.331, 5.324, 7.689], [4.916, 2.425, 10.296], [0.823, 4.92, 10.235], [8.785, 2.519, 9.448], [5.377, 3.534, 12.618], [3.7, 4.014, 6.01], [5.862, 8.648, 9.264], [2.527, 9.901, 18.261], [2.062, 6.961, 20.852], [5.559, 0.278, 22.38], [0.311, 0.592, 20.553], [5.558, 3.086, 22.318], [2.097, 7.32, 18.7], [9.062, 1.711, 20.847], [5.468, 0.466, 15.983], [4.077, 1.855, 16.474], [2.059, 0.279, 22.375], [3.624, 2.843, 18.154], [7.91, 7.788, 13.788], [5.563, 8.339, 22.326], [5.562, 6.962, 20.856], [10.154, 6.238, 15.6], [7.08, 10.0, 14.912], [3.812, 9.627, 21.951], [5.704, 9.602, 17.674], [0.313, 9.629, 21.949], [0.879, 8.25, 16.624], [3.811, 0.593, 20.56], [9.062, 5.526, 22.377], [5.557, 5.525, 22.379], [7.315, 8.37, 20.374], [0.424, 2.658, 17.471], [0.311, 5.845, 20.558], [9.066, 0.317, 16.349], [8.903, 9.533, 17.876], [2.06, 5.525, 22.373], [3.811, 5.846, 20.557], [2.058, 3.086, 22.312], [7.311, 5.846, 20.564], [5.87, 2.126, 14.72], [3.805, 3.115, 20.362], [0.309, 4.375, 21.942], [0.467, 0.449, 16.959], [0.311, 8.366, 20.371], [10.163, 4.488, 17.709], [8.796, 5.697, 16.978], [3.807, 4.375, 21.944], [5.56, 1.711, 20.85], [9.141, 1.908, 18.649], [5.578, 7.154, 18.785], [7.312, 9.628, 21.956], [5.496, 2.013, 18.737], [2.06, 1.71, 20.844], [7.311, 8.318, 18.227], [2.064, 8.337, 22.321], [9.06, 3.087, 22.316], [0.306, 3.116, 20.359], [9.256, 6.266, 13.812], [5.408, 5.749, 17.115], [0.718, 9.147, 18.294], [7.1, 4.431, 17.496], [7.309, 3.12, 20.364], [7.311, 0.596, 20.566], [9.063, 8.338, 22.329], [0.302, 7.359, 13.122], [7.302, 1.455, 16.692], [7.309, 4.376, 21.948], [7.329, 2.669, 18.331], [3.923, 8.538, 18.26], [8.856, 6.951, 18.623], [9.066, 0.28, 22.377], [7.746, 2.921, 14.917], [1.92, 2.055, 18.739], [4.009, 7.262, 16.692], [2.574, 7.373, 14.373], [7.474, 5.172, 12.465], [3.82, 8.369, 20.37], [4.043, 9.771, 15.371], [9.062, 6.965, 20.857], [9.887, 4.771, 12.618], [3.841, 3.264, 14.646], [4.854, 5.082, 15.366], [2.029, 3.569, 16.54], [1.523, 0.655, 13.395], [8.299, 2.706, 13.065], [1.754, 9.598, 14.963], [3.983, 4.755, 18.018], [1.856, 6.118, 16.693], [5.048, 7.746, 14.408]]}, "notes_on_the_results": {"known_limit": "Where our DFT code holds a lanthanide's 4f shell in the core, it uses pslibrary's PAW files with an added f projector. That projector was set by agreement with VASP, so a repeat in VASP isn't wholly independent. "}, "run_times": ["melt and quench of 2 cells with the learned potential PET-MAD, 64 runs (154 atoms): 2,827 to 5,290 s each on 4 vCPUs (AMD EPYC).", "r²SCAN relaxation in our DFT code, 128 runs (154 atoms): 116 to 854 s each on 16 vCPUs (AMD EPYC, Intel Xeon).", "HSE06 single point in our DFT code, 4 runs (154 atoms): 492 to 603 s each on 16 vCPUs (AMD EPYC)."]}